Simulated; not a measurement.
{"fragment": "RhCl3", "formula": "RhCl3", "covered_by": "O*, 10 in the cell, or 9.9 a nm²", "face": "Rh(111)", "about": "Part of a network of reactions for the thermal atomic layer deposition of Rh on itself. The slab was cut from the crystal at rev-vdW-DF2's lattice (a = 3.811 Å), and is 6.6 Å thick, with its lowest 50% of atoms held. In rev-vdW-DF2's tests of this slab with Cl, CO and an adatom, a finer k-mesh than the energies' moved an energy of adsorption by up to 0.01 eV (0.6%), a wider cell (where the site was the same) by 0.04 eV (2.1%), and more held layers by 0.06 eV (3.0%), where the percentages are of those energies' mean size. The clean slab has no moment in rev-vdW-DF2, but r²SCAN+rVV10 has a magnetic state that is 3 meV an atom lower, which isn't used.", "method": "Plane-wave PAW DFT in our DFT code. rev-vdW-DF2 made the structures and vibrations, from starts that learned potentials proposed, and r²SCAN+rVV10, optB88-vdW and RPBE are single points on those structures. optB88-vdW is close kin to rev-vdW-DF2, so their agreement shows little. RPBE has no dispersion, so it binds large fragments too weakly, to the slab and to each other. A star marks what is adsorbed. Energies are electronic, with no zero-point energy unless they say so. PET-MAD ran with D3 dispersion. The slab is Rh64, with its lowest 32 atoms held, in a cell of 1.01 nm² by 22.5 Å, with a dipole correction. Its k-mesh is 2×2 shifted for structures and 3×3 shifted for energies, which are extrapolated from a Gaussian smearing of 0.2 eV. Each energy had a search for lower electronic states. rev-vdW-DF2's also tested for a magnet, and the other methods have spin only where it found one. In a bond or a structure the slab's atoms are marked (s) and the layer's (l), and z is from the slab's highest atom under the layer alone. Atoms count as bonded within 1.22 times the sum of their covalent radii plus 0.1 Å, and hollows of different stacking aren't told apart. Wavenumbers are with the slab held still, so by the reduced mass the stretch of a bond to one of its atoms is too low, by up to about half where that atom is much the lighter. The layer is held still too, so the stretch of a heavy atom's bond to one of its light atoms can be several times too low. The layer's copies are spectators, and whatever the equation names is added to them. Every structure has that same count, which stay whole on the slab but are arranged anew, and its energy is taken against the layer alone, as its own search arranged it, which needn't be the lowest way. What is added can squeeze the spectators into the rest of a small cell, which can cost more than on a wide face at this coverage. Only a metal atom that is added, bare or in a complex, may bond to spectators, and not if one of its ligands is their like. Any other bond to one counts as another species, and so as another step. Whether such a layer would form, or last at a process's temperature, isn't tested here.", "the_layer_alone_in_rev-vdW-DF2": {"copies_by_their_bonds": {"O to 3 Rh": 10}}, "known_errors": ["Against 9 binding energies of H, O and small molecules on Ru, Rh and Ir, derived from measurements, the mean absolute error was 0.33 eV (29% of the mean size) in rev-vdW-DF2, 0.49 (43%) in r²SCAN+rVV10, 0.33 (29%) in optB88-vdW and 0.29 (25%) in RPBE. In rev-vdW-DF2, all of them were too strong. RPBE's error is mostly that of NH₃ and two alkanes, which it binds too weakly or not at all. In rev-vdW-DF2, 7 differences between them of over 0.2 eV (0.61 on average) were 25% off, and 100% had the right sign. So rev-vdW-DF2 missed our pass mark (0.2 eV and 25%, with differences under 50% off and 85% right in sign). Trends between faces are barely tested. No measured case had a halogen, a precursor or a large ligand, or was on Mo or a compound.", "In all 26 whole reactions that were checked against tabulated enthalpies (of metal halides, carbonyls and RuO₄), all four methods put the way from the gaseous precursor to the film too far uphill, by a mean 1.6 to 1.9 eV a molecule (47% to 57% of the mean size). Their spread doesn't show this error, and how it's shared among the steps is unknown.", "That check is of clean faces. Among spectators only two values were checked, water's binding among O on Ru and CO's barrier to burning among O on Rh (with 0.44 of a layer, against the measured 0.5), and the mean absolute error was 0.18 eV (20% of the mean size) in rev-vdW-DF2, 0.33 (37%) in r²SCAN+rVV10, 0.18 (21%) in optB88-vdW and 0.27 (30%) in RPBE. These are too few for a pass.", "A lower arrangement may exist. A fragment that is no step's reactant has seldom had such a start.", "Of 161 random states and tops on covered faces, a search twice as long from another seed found one lower by over 0.1 eV for 29 (18%), by 1.12 eV at most, and only a higher one for 25. It found one for 1 of the 2 that had none.", "In 14 random cases with no spin in the narrower cells, VASP's r²SCAN+rVV10 gave the saddles' heights over their two ends within 0.008 eV of this program's on average (1.0% of their mean size), and 0.04 eV at worst."], "search": "The learned potential PET-MAD relaxed 56 starts, and then 32 changes to the lowest. The starts brought the free molecule down onto the layer or into a hole in it, or took its poses from the clean face, so a lower form may lie behind a barrier. Another learned potential relaxed the lowest again. DFT relaxed 5 of the proposed structures.", "reaction": "RhCl3(g) → RhCl3*", "its_energy_eV": {"covered": {"rev-vdW-DF2": -2.47, "r²SCAN+rVV10": -2.77, "optB88-vdW": -2.48, "RPBE": -0.53, "range": "2.24 eV, 109% of their mean size (0.30 eV without RPBE)", "signs": "agree"}, "clean": {"rev-vdW-DF2": -4.92, "r²SCAN+rVV10": -5.32, "optB88-vdW": -4.88, "RPBE": -3.1}}, "rise_from_the_clean_face_eV": {"rev-vdW-DF2": 2.45, "r²SCAN+rVV10": 2.55, "optB88-vdW": 2.4, "RPBE": 2.56, "range": "0.16 eV, 6% of their mean size (0.15 eV without RPBE)", "signs": "agree"}, "entrance": "PET-MAD pressed the molecule through the layer onto the slab and lifted it off in several ways, and DFT relaxed only the highest point of the lowest one or two, with the height of its centre held and springs that keep its bonds from stretching far, which can raise it. A point whose layer then moved by over 0.8 Å is passed over, so the easiest way in may be lower. It lay 2.4 Å from the slab, and at -0.52 eV against the free molecule in rev-vdW-DF2. So no clear barrier over the gas was seen, but the potential may hide one further in.", "in_rev-vdW-DF2": {"bonded": "Rh to 1 Rh; Cl to 1 Rh (×2); Rh to a spectator's O", "bonded_on_the_clean_face": "Rh to 3 Rh; Cl to 1 Rh (×3)", "bonds_to_the_slab_Å": {"Rh1–Rh(s)": [2.52], "Cl2–Rh(s)": [2.41], "Cl4–Rh(s)": [2.35]}, "own_bonds_Å": {"Rh1–Cl2": 2.29, "Rh1–Cl3": 2.25, "Rh1–Cl4": 2.34}, "bader_charge_e": -0.11, "bader_charges_e": {"Rh1": 0.81, "Cl2": -0.27, "Cl3": -0.35, "Cl4": -0.3}, "work_function_eV": {"the_layer_alone": 6.58, "with_it": 6.71}, "wavenumbers_cm-1": "52 66 94 119 146 161 174 228 253 278 322 363", "to_the_nearest_spectators_Å": ["Rh1–O(l) 1.97", "Cl2–O(l) 2.70", "Cl4–O(l) 3.05"], "structure_Å": "Rh1 0.00 0.00 2.22; Cl2 -1.44 1.78 2.28; Cl3 -1.39 -1.07 3.62; Cl4 1.26 -1.98 2.15; Rh(s) -0.24 0.19 -0.28; Rh(s) -1.55 2.47 -0.02; Rh(s) 1.15 -2.09 -0.19; O(l) 1.47 1.11 1.52; O(l) -1.60 4.16 1.01; O(l) 3.74 -0.56 1.10"}, "doubts": ["Some of these results are doubtful; see the notes after them."], "notes_on_the_results": {"doubts": ["In rev-vdW-DF2 2 of 5 starts of RhCl3* on the clean face didn't stay as they were. The lowest of those became RhCl2* + Cl*, 0.22 eV below the given state, which may be short-lived.", "On PET-MAD 87 of 112 starts of RhCl3* on the clean face broke up, so it may split as it lands. Its state is only the lowest that stayed whole."]}, "run_times": ["a search for a fragment's layers with the learned potential PET-MAD (84 atoms): 712 s on 16 vCPUs (AMD EPYC).", "anneals by molecular dynamics, and relaxations with a learned potential, and not DFT (74 atoms): 93 s on one shared H100.", "relaxations with a learned potential, and not DFT, 2 runs (74 to 78 atoms): 1 to 2 s each on one shared H100.", "rev-vdW-DF2 relaxation of a slab in our DFT code, 10 runs (74 to 78 atoms): 32 to 182 s each on 16 vCPUs (AMD EPYC, Intel Xeon).", "rev-vdW-DF2 single point on a slab in our DFT code, with a search for lower electronic states, 7 runs (74 to 78 atoms): 20 to 319 s each on 16 vCPUs (AMD EPYC, Intel Xeon).", "a search for a fragment's poses with the learned potential PET-MAD (68 atoms): 788 s on 16 vCPUs (AMD EPYC).", "a search for a fragment's poses among spectators with the learned potential PET-MAD (78 atoms): 669 s on 16 vCPUs (Intel Xeon).", "r²SCAN+rVV10 single point on a slab in our DFT code, with a search for lower electronic states, 4 runs (74 to 78 atoms): 106 to 643 s each on 16 vCPUs (AMD EPYC, Intel Xeon).", "optB88-vdW single point on a slab in our DFT code, with a search for lower electronic states, 4 runs (74 to 78 atoms): 47 to 313 s each on 16 vCPUs (AMD EPYC, Intel Xeon).", "RPBE single point on a slab in our DFT code, with a search for lower electronic states, 4 runs (74 to 78 atoms): 31 to 221 s each on 16 vCPUs (AMD EPYC).", "rev-vdW-DF2 force constants of an adsorbate by finite differences in our DFT code (78 atoms): 816 s on 16 vCPUs (Intel Xeon).", "rev-vdW-DF2 relaxation with a molecule's height held in our DFT code, with the learned potential PET-MAD choosing the steps (78 atoms): 405 s on 16 vCPUs (AMD EPYC)."]}